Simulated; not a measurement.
{"formula": "Tm(OH)2Cl", "space_group": "P2_1/m", "property": "infrared spectrum", "method": {"name": "r²SCAN+rVV10, from the harmonic vibrations at Γ and the Born charges, with the response to a field in r²SCAN", "program": "our DFT code", "known_error": "In our tests of r²SCAN on 200 measured infrared and Raman lines of 41 crystals, half of the frequencies were within 1.6% and nine in ten within 7%, soft ones worst, but no intensity was compared with a measurement; none of those tests used our PAW files with 4f in the core."}, "notes": ["By symmetry, the optical modes are 12Ag + 6Bg, seen in Raman spectra alone; and 5Au + 10Bu, seen in infrared spectra alone.", "Only a few kinds of bond are examined in naming a mode's motion, so it may also stretch others.", "The lines are at their harmonic, transverse frequencies. Stability away from Γ wasn't calculated. Intensities are areas, averaged over directions and for a mole of the formula as it's written. A relative one has the largest as 100, and is null where symmetry forbids the line. Brackets give the direction of the field that is absorbed. Only the main shares of the kinetic energy are given.", "Harmonic stretches of bonds to H lie several per cent above the real ones.", "The remaining notes are on the crystal's structure and ground state.", "Tm is calculated as trivalent, with its 4f electrons held in the core, so their moment and levels are left out. Its PAW file is pslibrary's, regenerated with an added f projector that was set by agreement with VASP.", "Tm's empty 4f level may really lie below the conduction band, and narrow the gap.", "The gap in r²SCAN+rVV10 is usually too narrow, unless a real 4f level lies inside it."], "structure": {"cell": {"a": 6.102, "b": 3.512, "c": 6.523, "beta": 105.54}, "sites": [["Tm", "2e", 0.2183, 0.25, 0.3917], ["O", "2e", 0.0454, 0.25, 0.6603], ["O", "2e", 0.6048, 0.25, 0.408], ["H", "2e", 0.1375, 0.25, 0.8066], ["H", "2e", 0.6255, 0.25, 0.2658], ["Cl", "2e", 0.7281, 0.25, 0.9256]], "relaxed_in": "r²SCAN+rVV10", "starting_structure": "a measured one from the Crystallography Open Database"}, "values": {"infrared_active_lines": 15, "strongest_line_cm-1": 3687, "its_intensity_km_per_mol": 867, "total_intensity_km_per_mol": 3062, "highest_polar_longitudinal_frequency_cm-1": 3714, "lines": [{"frequency_cm-1": 107, "symmetry": "Ag", "relative_intensity": null, "raman_active": true, "kinetic_energy": "Tm 91%"}, {"frequency_cm-1": 108, "symmetry": "Bg", "relative_intensity": null, "raman_active": true, "kinetic_energy": "Tm 90%"}, {"frequency_cm-1": 116, "symmetry": "Bu (⊥ b)", "relative_intensity": 7, "raman_active": false, "kinetic_energy": "Cl 82%, Tm 16%"}, {"frequency_cm-1": 132, "symmetry": "Au (∥ b)", "relative_intensity": 12, "raman_active": false, "kinetic_energy": "Cl 84%, Tm 15%"}, {"frequency_cm-1": 148, "symmetry": "Bg", "relative_intensity": null, "raman_active": true, "kinetic_energy": "Cl 91%"}, {"frequency_cm-1": 158, "symmetry": "Ag", "relative_intensity": null, "raman_active": true, "kinetic_energy": "Cl 74%, Tm 24%"}, {"frequency_cm-1": 166, "symmetry": "Ag", "relative_intensity": null, "raman_active": true, "kinetic_energy": "Tm 68%, Cl 25%"}, {"frequency_cm-1": 190, "symmetry": "Bu (⊥ b)", "relative_intensity": 17, "raman_active": false, "kinetic_energy": "Cl 77%, Tm 19%"}, {"frequency_cm-1": 209, "symmetry": "Ag", "relative_intensity": null, "raman_active": true, "kinetic_energy": "Cl 85%"}, {"frequency_cm-1": 276, "symmetry": "Au (∥ b)", "relative_intensity": 24, "raman_active": false, "kinetic_energy": "O 82%", "motion": "shifts OH groups"}, {"frequency_cm-1": 294, "symmetry": "Bu (⊥ b)", "relative_intensity": 22, "raman_active": false, "kinetic_energy": "O 83%", "motion": "shifts OH groups"}, {"frequency_cm-1": 327, "symmetry": "Ag", "relative_intensity": null, "raman_active": true, "kinetic_energy": "O 82%", "motion": "shifts OH groups"}, {"frequency_cm-1": 332, "symmetry": "Au (∥ b)", "relative_intensity": 6, "raman_active": false, "kinetic_energy": "O 93%", "motion": "shifts OH groups"}, {"frequency_cm-1": 332, "symmetry": "Bg", "relative_intensity": null, "raman_active": true, "kinetic_energy": "O 98%", "motion": "shifts OH groups"}, {"frequency_cm-1": 369, "symmetry": "Bu (⊥ b)", "relative_intensity": 8, "raman_active": false, "kinetic_energy": "O 85%", "motion": "shifts OH groups"}, {"frequency_cm-1": 384, "symmetry": "Bg", "relative_intensity": null, "raman_active": true, "kinetic_energy": "O 97%", "motion": "shifts OH groups"}, {"frequency_cm-1": 399, "symmetry": "Ag", "relative_intensity": null, "raman_active": true, "kinetic_energy": "O 93%", "motion": "shifts OH groups"}, {"frequency_cm-1": 408, "symmetry": "Bu (⊥ b)", "relative_intensity": 8, "raman_active": false, "kinetic_energy": "O 84%", "motion": "shifts OH groups"}, {"frequency_cm-1": 438, "symmetry": "Ag", "relative_intensity": null, "raman_active": true, "kinetic_energy": "O 92%", "motion": "shifts OH groups"}, {"frequency_cm-1": 457, "symmetry": "Ag", "relative_intensity": null, "raman_active": true, "kinetic_energy": "O 92%", "motion": "shifts OH groups"}, {"frequency_cm-1": 484, "symmetry": "Bu (⊥ b)", "relative_intensity": 6, "raman_active": false, "kinetic_energy": "O 88%", "motion": "shifts OH groups"}, {"frequency_cm-1": 591, "symmetry": "Au (∥ b)", "relative_intensity": 69, "raman_active": false, "kinetic_energy": "H 94%", "motion": "turns OH groups"}, {"frequency_cm-1": 624, "symmetry": "Bg", "relative_intensity": null, "raman_active": true, "kinetic_energy": "H 99%", "motion": "turns OH groups"}, {"frequency_cm-1": 745, "symmetry": "Ag", "relative_intensity": null, "raman_active": true, "kinetic_energy": "H 95%", "motion": "turns OH groups"}, {"frequency_cm-1": 746, "symmetry": "Au (∥ b)", "relative_intensity": 0, "raman_active": false, "kinetic_energy": "H 95%", "motion": "turns OH groups"}, {"frequency_cm-1": 749, "symmetry": "Bu (⊥ b)", "relative_intensity": 49, "raman_active": false, "kinetic_energy": "H 90%", "motion": "turns OH groups"}, {"frequency_cm-1": 758, "symmetry": "Bg", "relative_intensity": null, "raman_active": true, "kinetic_energy": "H 98%", "motion": "turns OH groups"}, {"frequency_cm-1": 826, "symmetry": "Bu (⊥ b)", "relative_intensity": 8, "raman_active": false, "kinetic_energy": "H 92%", "motion": "turns OH groups"}, {"frequency_cm-1": 850, "symmetry": "Ag", "relative_intensity": null, "raman_active": true, "kinetic_energy": "H 91%", "motion": "turns OH groups"}, {"frequency_cm-1": 3672, "symmetry": "Bu (⊥ b)", "relative_intensity": 16, "raman_active": false, "kinetic_energy": "H 94%", "motion": "stretches O–H"}, {"frequency_cm-1": 3672, "symmetry": "Ag", "relative_intensity": null, "raman_active": true, "kinetic_energy": "H 94%", "motion": "stretches O–H"}, {"frequency_cm-1": 3687, "symmetry": "Bu (⊥ b)", "relative_intensity": 100, "raman_active": false, "kinetic_energy": "H 94%", "motion": "stretches O–H"}, {"frequency_cm-1": 3690, "symmetry": "Ag", "relative_intensity": null, "raman_active": true, "kinetic_energy": "H 94%", "motion": "stretches O–H"}]}, "ground_state": {"method": "r²SCAN+rVV10", "program": "our DFT code", "energy_above_hull_meV_per_atom": 0, "magnetic_order_without_4f_moments": "none"}, "notes_on_the_results": {"notes": ["The Born charges, as means over directions and each element's atoms, are 3.67 for Tm, −1.72 for O, 0.51 for H and −1.25 for Cl. A line's dipole needn't follow from the mean Born charges, since their principal values run from −2.01 to −1.36 for O and from −1.56 to −0.84 for Cl."]}, "run_times": {"this_property": ["Our DFT code, r²SCAN+rVV10 finite-difference Γ-point phonons with their ground state (12 atoms, 72 k-points): 5.2 min on 16 vCPUs (AMD EPYC).", "Our DFT code, r²SCAN DFPT permittivity and Born charges with their ground state (12 atoms, 72 k-points, 288-point k-mesh for the field's response in a reduced basis, 576-point k-mesh for the sum of the electric susceptibility): 53 s on 16 vCPUs (AMD EPYC).", "Together these used 97 vCPU-minutes."]}}